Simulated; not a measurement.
{"formula": "BaTi3Nb4O17", "space_group": "Cmcm", "property": "electronic permittivity and Born charges", "method": {"name": "HSE06 perturbation theory, with the ions held, on the structure from r²SCAN", "program": "dft", "known_error": "In our tests of HSE06 on 19 crystals without moments, the electronic permittivity was typically 2% from the measured one, and at worst 35% too low."}, "notes": ["The indices and the reflectance, at normal incidence, hold well below the gap and above the vibrations, and the polarisability is by Clausius and Mossotti's relation. A single permittivity is a mean over directions, and the single index and the reflectance follow from the mean electronic permittivity. The principal indices are listed lowest first, and the birefringence is their spread.", "Tensors have x along a and y in the plane of a and b, and a Born tensor is that of the atom at its site's listed position, with a row for each direction of the field. An element's sites are numbered in the structure's order.", "The remaining notes are on the crystal's structure and ground state.", "The gap in r²SCAN is typically 20 to 30% too narrow, by our tests."], "caution": "Some of these results are doubtful; see the notes after them.", "structure": {"cell": {"a": 6.643, "b": 8.989, "c": 21.179}, "sites": [["Ba", "4c", 0, 0.476, 0.25], ["Ti", "4a", 0, 0, 0], ["Ti", "8f", 0, 0.3868, 0.5563], ["Nb", "8f", 0, 0.1557, 0.6596], ["Nb", "8f", 0, 0.2355, 0.1052], ["O", "4c", 0, 0.7973, 0.25], ["O", "8f", 0, 0.0482, 0.1633], ["O", "8f", 0, 0.1674, 0.5628], ["O", "8f", 0, 0.3849, 0.6398], ["O", "8f", 0, 0.394, 0.043], ["O", "16h", 0.1949, 0.1115, 0.0506], ["O", "16h", 0.2034, 0.3181, 0.158]], "relaxed_in": "r²SCAN", "starting_structure": "a calculated one from the Open Quantum Materials Database"}, "values": {"electronic_permittivity": 4.93, "refractive_index": 2.22, "principal_refractive_indices": [2.199, 2.226, 2.236], "birefringence": 0.037, "reflectance_below_the_gap": 0.144, "electronic_polarisability_Å3_per_formula_unit": 42.8, "electronic_permittivity_tensor": [[4.96, 0, 0], [0, 5.0, 0], [0, 0, 4.84]], "born_charges_e": [{"site": "Ba", "mean": 3.09, "tensor": [[2.09, 0, 0], [0, 2.73, 0], [0, 0, 4.44]]}, {"site": "Ti1", "mean": 5.89, "tensor": [[4.79, 0, 0], [0, 6.84, -0.03], [0, 0.21, 6.03]]}, {"site": "Ti2", "mean": 5.54, "tensor": [[6.27, 0, 0], [0, 5.77, -0.88], [0, -0.31, 4.59]]}, {"site": "Nb1", "mean": 7.37, "tensor": [[7.93, 0, 0], [0, 6.23, -0.05], [0, 0.22, 7.93]]}, {"site": "Nb2", "mean": 7.23, "tensor": [[7.38, 0, 0], [0, 8.12, -0.88], [0, 0.3, 6.19]]}, {"site": "O1", "mean": -3.58, "tensor": [[-1.43, 0, 0], [0, -1.36, 0], [0, 0, -7.95]]}, {"site": "O2", "mean": -2.69, "tensor": [[-1.24, 0, 0], [0, -5.3, 1.12], [0, 0.94, -1.53]]}, {"site": "O3", "mean": -2.77, "tensor": [[-1.26, 0, 0], [0, -3.74, -0.77], [0, -0.59, -3.31]]}, {"site": "O4", "mean": -2.43, "tensor": [[-1.27, 0, 0], [0, -2.59, 0.4], [0, 0.31, -3.43]]}, {"site": "O5", "mean": -3.02, "tensor": [[-1.32, 0, 0], [0, -4.67, 1.32], [0, 0.78, -3.06]]}, {"site": "O6", "mean": -2.92, "tensor": [[-4.33, -0.01, -0.09], [-0.21, -2.35, -0.93], [-0.24, -0.99, -2.08]]}, {"site": "O7", "mean": -3.05, "tensor": [[-5.28, -1.15, -1.36], [-1.04, -1.62, -0.65], [-1.08, -0.71, -2.24]]}]}, "ground_state": {"method": "r²SCAN", "program": "dft", "energy_above_hull_meV_per_atom": 15, "magnetic_order": "none"}, "notes_on_the_results": {"notes": ["The structure's stability wasn't tested in HSE06. In r²SCAN a vibration at Γ is imaginary, at 22i cm⁻¹."]}, "run_times": {"this_property": ["HSE06 single point (50 atoms, 12 k-points): 45 s on 16 vCPUs (Intel Xeon).", "HSE06 DFPT permittivity and Born charges with their ground state (50 atoms, 12 k-points, further k-points of its own for the field's response): 2.6 min on 32 vCPUs (AMD EPYC).", "Together these used 96 vCPU-minutes."]}}